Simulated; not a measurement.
{"title": "Electromigration: the electrons' wind on Al as it jumps into a vacancy of ZrAl", "method": "Plane-wave PAW DFT, at 570 eV with a Fermi–Dirac smearing of 0.1 eV and no spin–orbit coupling, in a cell of 96 sites at the cold lattice. r²SCAN relaxed this named jump's ends, from shaken starts, and its path, by a nudged elastic band of five images that also tried three routes to the side, and searched its start and top for lower electronic states. Other routes through the crystal weren't searched here. On a spline through that band, and with no further relaxation, 17 images gave self-consistent Hamiltonians on 4×4×4 k-points, which the program projected on s, p and d orbitals on 2×2×2. The highest energy is that of a parabola through the top three. The wind is from our own script, and not from that program. It sets each Hamiltonian into the infinite crystal, solves for the scattered waves at the Fermi level (broadened by 0.06 eV) to all orders, fills them as a current would with one relaxation time for all, in both spins, and sums their work on the atom and its yielding neighbours. Between images it interpolates the Hamiltonians by a cubic, and takes more points of that wherever the force peaks. PBEsol and RPBE take the same path, scaled to each one's own volume of the crystal, and start from the same spin state. This is a jump in the bulk, whereas atoms in a thin line mostly move along its boundaries and faces.", "our tests": "From cells of 64 sites to ones of 108 or 125, r²SCAN's K changed by 1 to 11% for the own atoms of Al, Cu and Mo, by 9 µΩ·cm (over half of a value near zero) for Rh's, and by 40% for Ni in NiAl. From about 100 sites to twice as many, it changed by 7% for that jump and by 4% for one of Al in CuAl2. Twice as many images changed it by 2% or less for Mn in Cu and Nb in Al3Nb, by 3 and 12 µΩ·cm (17% and nearly all, of values near zero) for Ir in IrAl and Rh in RhSi, and by 6 to 48% for Co in Cu, Rh, Ir, W and Co2Si, whose electronic state seems to switch on the way. A band of 11 images changed it by at most 5% in five crooked jumps, and twice the broadening raised Mo's by 11%. On unrelaxed jumps in PBEsol, a rough second route through the program's own linear response gave the force at the top within about 15% in Cu and Al and 35% in Mo. The single relaxation time is untested, and matters most where electrons and holes nearly cancel.", "lab check": "This method missed its lab check. Against 14 firmly measured effective charges times resistivities, nearly all in noble or simple metals, the main method had the wrong sign in 1 (sodium, whose cold cell distorted), and erred by a factor of 1.7 on average, with a wrong sign counted as tenfold. Against 14 less certain ones it had the wrong sign in 4, and the factor was 3.3. In transition metals its sign was wrong in 3 of 4. Most measurements include the direct force, and laboratories differ severalfold. We found none for Ru, Mo, Rh, Ir, W or a compound.", "host": {"formula": "ZrAl", "structure": "CrB type", "space group": "Cmcm (63)", "a, b and c in r²SCAN, Å": [3.37, 10.904, 4.275]}, "jump": {"sites": "from the Al site to another", "length, Å": 4.28, "in units of a, b and c": [1.0, -0.14, 0.5], "its path, in r²SCAN": "With its copies this jump leads only within layers. By itself it then carries matter only that way, so K along the jump needn't be that of the drift. The path bends 0.8 Å off the straight line."}, "result": {"about": "K is the current's work over the whole jump, divided by the jump's length, the charge e and the current density. It's negative where the atom is pushed along the electrons' flow, towards the anode, and K over the metal's resistivity is the wind's part of this jump's effective charge Z*. The field's direct force isn't in it. An element's measured Z* combines all the jumps that carry it through the crystal, and a solute's also has the flow of vacancies around it.", "the wind's coefficient K, in µΩ·cm, for a current along the jump": {"r²SCAN": -94, "PBEsol": -136, "RPBE": -113}, "K with the Fermi level 0.05 eV lower and higher, in r²SCAN": [-95, -95], "direction": "As calculated, with the current along the jump, the wind pushes it along the electrons' flow in each method, and their range is 37% of their mean. K's real sign may be the opposite, since this method often had the wrong sign against the few, uncertain measurements in transition metals. This record's doubts may reach the sign too.", "K for other currents, over the jump's length in their direction, in r²SCAN": {"along a": -77, "along c": -161}, "the size of its mean force at 10 MA/cm², in r²SCAN, eV/µm": 0.094, "the highest energy over the start, with no current, eV": {"r²SCAN": 4.89, "PBEsol": 4.57, "RPBE": 4.43}, "rates": {"about": "The common logarithm of (kT/h) exp(−E/kT), per second, for this jump once the vacancy is there, with the highest energy as E. The prefactor is assumed, so it may be a power of ten or two off. In our tests, larger cells changed such barriers by up to 7%, or by up to about 2.5 powers of ten at 105 °C.", "105 °C": {"r²SCAN": -52.3, "PBEsol": -48.0, "RPBE": -46.1}, "400 °C": {"r²SCAN": -23.5, "PBEsol": -21.1, "RPBE": -20.0}}}, "along the path, in r²SCAN": {"the atom's progress along the jump at each image, Å": [0.0, 0.2, 0.4, 0.63, 0.9, 1.18, 1.49, 1.81, 2.13, 2.47, 2.81, 3.14, 3.45, 3.72, 3.94, 4.12, 4.28], "energy at each image, eV": [0.0, 0.14, 0.54, 1.19, 2.07, 3.07, 4.0, 4.64, 4.88, 4.75, 4.23, 3.35, 2.29, 1.32, 0.62, 0.17, 0.0], "K in each stretch between images, µΩ·cm": [-200, -158, -111, -86, -86, -61, 2, 90, -102, -210, -261, -264, -191, -54, 141, 262], "its nearest atoms in r²SCAN, Å": {"at the start": ["2 Al at 2.63", "1 Zr at 2.87", "1 Zr at 2.89", "2 Zr at 2.90", "1 Zr at 2.94", "1 Zr at 3.02", "1 Zr at 3.04"], "at the top": ["1 Al at 2.41", "1 Zr at 2.57", "1 Zr at 2.61", "1 Al at 2.75"]}, "the whole defect's resistivity, µΩ·cm per at.%": {"by our script, with Ziman's formula, along the jump": {"at the start": 22.8, "at the middle image": 52.2}, "at the start, as a mean over directions": {"by that formula": 30.0, "by the program's own solver, in r²SCAN": 27.4}}}, "doubts": ["Some of these results are doubtful; see the notes after them."], "series": ["The electrons' wind on the host atoms in conductors for wiring"], "structures, in r²SCAN": {"crystal": {"primitive vectors, Å": [[3.3703, 0.0, 0.0], [0.0, 0.0, 4.2747], [1.6852, -5.4522, 0.0]], "atoms, Å": ["Zr 3.3703 -1.7376 3.206", "Zr 1.6852 -3.7146 1.0687", "Al 3.3703 -4.6778 3.206", "Al 1.6852 -0.7744 1.0687"], "supercell, in primitive vectors": [[3, -2, 0], [3, 2, 0], [-1, -2, 2]]}, "the jump's two sites, Å": [[3.3703, -4.6778, 3.206], [6.7407, -6.2266, 5.3433]], "the atom and its nearest at the start, from its first site": ["Al 0.002 0.003 0.009", "Al 0.071 -1.552 -2.111", "Al -0.112 -1.542 2.138", "Zr 1.692 0.919 2.138", "Zr -1.683 0.946 -2.136", "Zr 1.699 0.973 -2.133", "Zr -1.71 0.981 2.139", "Zr 0 2.946 0.01", "Zr 1.716 -2.486 0.089", "Zr -1.703 -2.515 -0.054", "Al 3.374 -0.025 0.022", "Al -3.382 -0.009 -0.008", "Al 0.001 0.003 4.267", "Al -3.353 -1.559 2.137", "Al 0.017 -0.009 -4.265", "Al 3.373 -1.55 -2.112", "Al -3.437 -1.552 -2.163", "Zr 3.373 2.912 -0.001", "Zr -3.369 2.931 -0.007"], "the atom and its nearest at the top, from its first site": ["Al 2.201 -0.537 0.513", "Al 4.304 0.449 -0.128", "Zr 1.54 -2.92 -0.189", "Zr 1.639 1.235 2.35", "Al 0.077 -1.491 1.981", "Al 3.345 -1.469 -2.009", "Zr 1.695 0.997 -2.014", "Zr 5.052 -2.469 0.091", "Al 0 -1.487 -2.056", "Zr 3.291 3.017 0.041", "Zr 5.151 0.949 2.385", "Al 3.305 -0.049 4.26", "Zr 1.709 -2.506 4.198", "Zr 0.026 3.037 0.021", "Zr -1.603 0.961 1.972", "Al -0.025 -0.021 4.231", "Zr -1.722 -2.539 -0.021", "Zr 3.328 -4.559 2.071", "Zr 5.188 0.999 -2.521", "Al 6.872 -0.005 0.01", "Zr 0.002 -4.495 2.105"]}, "notes_on_the_results": {"doubts": ["The search found moments, which the wind's runs have, but the path was relaxed without them.", "Even the cell's outer half moves by 0.06 Å (rms), so the strain fills the cell. ", "Another atom moves 1.0 Å from its site on the way."]}, "run_times": ["r²SCAN relaxation of the perfect crystal (4 atoms): 30 s on 8 vCPUs (AMD EPYC).", "r²SCAN relaxations and nudged elastic band in the DFT code (95 atoms): 6,008 s on 16 vCPUs (AMD EPYC).", "r²SCAN single points along a jump, with their models in local orbitals, in the DFT code (95 atoms): 15,923 s on 32 vCPUs (Intel Xeon).", "PBEsol stresses of the perfect crystal, for its volume, in the DFT code (4 atoms): 72 s on 8 vCPUs (AMD EPYC).", "PBEsol single points along a jump, with their models in local orbitals, in the DFT code (95 atoms): 4,349 s on 32 vCPUs (AMD EPYC).", "RPBE stresses of the perfect crystal, for its volume, in the DFT code (4 atoms): 73 s on 8 vCPUs (AMD EPYC).", "RPBE single points along a jump, with their models in local orbitals, in the DFT code (95 atoms): 9,594 s on 32 vCPUs (Intel Xeon).", "r²SCAN residual resistivity in the DFT code, in which at least one calculation stopped for want of memory: 1,119 s on 16 vCPUs (Intel Xeon).", "r²SCAN residual resistivity in the DFT code (95 atoms): 41 s on one H100."]}